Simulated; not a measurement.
{"formula": "MgSn", "space_group": "Pmmn", "property": "electric field gradients and quadrupole couplings", "method": {"name": "r²SCAN", "program": "dft", "known_error": "In our tests on 74 crystals, 83 quadrupole couplings of various elements lay typically 10% from the measured ones, and within 25% four times in five, though small ones can be far off."}, "notes": ["The gradients are for atoms at rest. Vzz is the tensor's principal value of largest size. A coupling is the size of eQVzz/h, for the isotope's tabulated quadrupole moment Q (Stone, IAEA, INDC(NDS)-0833, 2021). A site's number counts its element's sites in the structure's order.", "Spin–orbit coupling is left out, which can move the gradients at and beside Sn. In our tests it moved some heavy elements' by next to nothing, and Bi's in Bi₂Se₃ by over half.", "The remaining notes are on the crystal's structure and ground state.", "r²SCAN puts grey tin, the reference for Sn, about 0.1 eV per atom too far below white tin, the metal (against the real difference in Mehl et al., arXiv:2010.07168). So a metal's formation energy can be about 0.1 eV too high for each Sn atom, as our fit to measured intermetallics also finds, with a wide scatter. That changes its energy above the hull only where elemental Sn is a competing phase."], "caution": "Some of these results are doubtful; see the notes after them.", "structure": {"origin_choice": 2, "cell": {"a": 3.547, "b": 16.705, "c": 4.898}, "sites": [["Mg", "2a", 0.25, 0.25, 0.1328], ["Mg", "4e", 0.25, 0.5849, 0.6108], ["Sn", "2b", 0.25, 0.75, 0.3635], ["Sn", "4e", 0.25, 0.0766, 0.8888]], "relaxed_in": "r²SCAN", "starting_structure": "a calculated one from the Alexandria database"}, "values": {"sites": {"Mg1": {"Vzz_1e21_V_per_m2": -0.79, "asymmetry": 0.42, "Vzz_axis": "along c", "isotope": "25Mg", "quadrupole_coupling_size_MHz": 3.79, "highest_NQR_line_MHz": 1.1}, "Mg2": {"Vzz_1e21_V_per_m2": -0.96, "asymmetry": 0.15, "Vzz_axis": "at 33° to its shortest bond (to Sn)", "isotope": "25Mg", "quadrupole_coupling_size_MHz": 4.62, "highest_NQR_line_MHz": 1.38}, "Sn1": {"Vzz_1e21_V_per_m2": -19.0, "asymmetry": 0.55}, "Sn2": {"Vzz_1e21_V_per_m2": -25.9, "asymmetry": 0.08}}}, "ground_state": {"method": "r²SCAN", "program": "dft", "energy_above_hull_meV_per_atom": 125, "magnetic_order": "none"}, "notes_on_the_results": {"notes": ["At Sn1 and Sn2, a coarser mesh of k-points may change the gradient by up to a quarter, or by 0.04 × 10²¹ V/m² where it is small.", "The remaining notes are on the crystal's structure and ground state.", "Another structure of this formula, one from the Materials Project in space group R-3m, lies 21 meV per atom below the crystal."]}, "run_times": {"this_property": ["r²SCAN single point with electric field gradients (12 atoms, 660 k-points): 14 s on 16 vCPUs (Intel Xeon).", "r²SCAN single point with electric field gradients (12 atoms, 280 k-points): 38 s on 4 vCPUs (Intel Xeon).", "Together these used 6.3 vCPU-minutes."]}}